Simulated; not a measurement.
{"formula": "Ce3AuS6", "space_group": "Cmc2_1", "property": "effective masses", "method": {"name": "r²SCAN without spin–orbit coupling or phonons, as the bare bands' conductivity masses, averaged over each edge's carriers at 300 K", "program": "The DFT code and BoltzTraP2 26.3.1"}, "notes": ["A carrier's mass is the harmonic mean over directions.", "The distance to the next band is the least at one k-point, among the states within 0.1 eV of the edge.", "Spin–orbit coupling on its heavy atoms can change the masses markedly.", "The moments are held in their order, which a real crystal may have lost at 300 K. Another order, even of nearly the same energy, can halve or double a heavy mass.", "Values are capped at 50 mₑ. A heavier mass is only rough, and the interpolation's noise can make it far too light.", "Coordinates of k are in the reciprocal axes of the conventional cell.", "The remaining notes are on the crystal's structure and ground state.", "r²SCAN leaves the 4f electron of trivalent Ce at the Fermi level, which can make an insulator a metal. A partly filled 4f shell has several states in r²SCAN, and a calculation can end in one that is up to 0.1 eV per atom above the lowest.", "Beside the open 4f shell of trivalent Ce, Eu or Yb, the gap in r²SCAN usually opens at the 4f levels, and was 4 to 8 times too narrow in our tests on five oxides.", "r²SCAN can choose the wrong magnetic order, or give one to a crystal that really has none."], "caution": "Some of these results are doubtful; see the notes after them.", "values": {"electron_mass_mₑ": 28, "electron_masses_by_direction_mₑ": {"along a": 11, "along b": "over 50", "along c": "over 50"}, "electron_density_of_states_mass_mₑ": 20, "effective_density_of_conduction_states_at_300_K_per_cm3": 2.3e+21, "conduction_bottom_at": "zone-boundary point k = (0.5, 0.5, 0.5)", "distance_to_the_next_conduction_band_of_its_spin_eV": 0.11, "hole_mass_mₑ": "over 50", "hole_masses_by_direction_mₑ": {"along c": "over 50", "along b": "over 50", "along a": "over 50"}, "hole_density_of_states_mass_mₑ": 18, "effective_density_of_valence_states_at_300_K_per_cm3": 2e+21, "valence_top_at": "zone-boundary point k = (0, 1, 0)", "distance_to_the_next_valence_band_of_its_spin_eV": 0.36}, "structure": {"cell": {"a": 10.839, "b": 13.347, "c": 6.603}, "sites": [["Ce", "4a", 0, 0.1083, 0], ["Ce", "8b", 0.1789, 0.3974, 0.0896], ["Au", "4a", 0, 0.2992, 0.6262], ["S", "4a", 0, 0.2732, 0.2633], ["S", "4a", 0, 0.4707, 0.7928], ["S", "8b", 0.1596, 0.0283, 0.2922], ["S", "8b", 0.1766, 0.2278, 0.831]], "relaxed_in": "r²SCAN", "starting_structure": "a calculated one from the Alexandria database"}, "ground_state": {"method": "r²SCAN", "program": "dft", "energy_above_hull_meV_per_atom": 70, "magnetic_order": "antiferromagnetic", "kind_of_order_is_decided_in_this_method": false}, "notes_on_the_results": {"notes": ["Electrons, whose edge lies at the zone-boundary point k = (0.5, 0.5, 0.5): 11.0 mₑ along a, 72 along b and 600 along c, with a harmonic mean of 28.1. Their density-of-states mass, with all bands and valleys, is 20.1 mₑ. At the edge's own wavevector, the next band of its spin lies 0.17 eV higher. Among the states within 0.1 eV of the edge, that vertical distance falls to about 0.11 eV.", "Holes, whose edge lies at the zone-boundary point k = (0, 1, 0): 140 mₑ along c, 320 along b and 410 along a, with a harmonic mean of 230. Their density-of-states mass, with all bands and valleys, is 18.4 mₑ. At the edge's own wavevector, the next band of its spin lies 0.37 eV lower. Among the states within 0.1 eV of the edge, that vertical distance falls to about 0.36 eV.", "HSE06 leaves no gap, so the real crystal may be a semimetal without these band edges.", "The conduction band may be cerium's 4f, which r²SCAN misplaces.", "The remaining notes are on the crystal's structure and ground state.", "The magnetic order is undecided, since the lowest states are too close to rank with confidence."], "on_the_method": {"known_error": "We have no test on magnets or on bands as narrow as its electrons' and holes', whose masses depend strongly on the functional, and whose real carriers often hop as small polarons."}}, "run_times": {"this_property": ["r²SCAN single point with band energies, 4 runs (20 atoms, 90 k-points, spin-polarised): from 2.0 min (bands at 37 k-points) to 8.0 min (bands at 320 k-points) on 16 vCPUs (Intel Xeon), summing to 21 min.", "BoltzTraP2, band interpolation and Boltzmann transport (20 atoms, 36 bands, 181 irreducible k-points): 9 s on 4 vCPUs (Intel Xeon).", "Together these used 5.6 vCPU-hours."]}}